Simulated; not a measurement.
{"formula": "CsMnGaF6", "space_group": "Imma", "property": "electric field gradients and quadrupole couplings", "method": {"name": "r²SCAN+U (U = 1.7 eV on Mn)", "program": "dft", "known_error": "In our tests on 74 crystals, none a known magnet or with a U, 83 quadrupole couplings lay typically 10% from the measured ones, but small ones can be far off, and in four salts with nearly degenerate d orbitals Fe's Mössbauer splittings were mostly 1.6 to 3 times too large."}, "notes": ["The gradients are for atoms at rest. Vzz is the tensor's principal value of largest size. A coupling is the size of eQVzz/h, for the isotope's tabulated quadrupole moment Q (Stone, IAEA, INDC(NDS)-0833, 2021). A site's number counts its element's sites in the structure's order.", "The gradients are those of the magnetic state, whose order, uneven filling of the orbitals or slight distortion can give a site a gradient or an asymmetry that the structure's symmetry forbids. Where it makes a site's atoms differ, the largest is given. An NQR line leaves out the hyperfine field of that order, which would split it.", "The remaining notes are on the crystal's structure and ground state.", "In our tests on five chlorides and bromides, the gap in r²SCAN with a U was up to 1.5 eV too narrow. We have tested no fluoride, whose gap may be several eV too narrow.", "r²SCAN+U can choose the wrong magnetic order, or give one to a crystal that really has none."], "caution": "The crystal's structure or ground state is in some doubt; see the notes after the results.", "structure": {"cell": {"a": 7.428, "b": 7.467, "c": 10.44}, "sites": [["Cs", "4e", 0, 0.25, 0.6196], ["Mn", "4a", 0, 0, 0], ["Ga", "4c", 0.25, 0.25, 0.25], ["F", "4e", 0, 0.25, 0.2966], ["F", "4e", 0, 0.25, 0.9143], ["F", "16j", 0.214, 0.0715, 0.1266]], "relaxed_in": "r²SCAN+U (U = 1.7 eV on Mn)", "starting_structure": "a calculated one from the Alexandria database"}, "values": {"sites": {"Cs": {"Vzz_1e21_V_per_m2": 0.62, "asymmetry": 0.61, "isotope": "133Cs", "quadrupole_coupling_size_MHz": 0.052, "highest_NQR_line_MHz": 0.011}, "Mn": {"Vzz_1e21_V_per_m2": -3.39, "asymmetry": 0.61, "isotope": "55Mn", "quadrupole_coupling_size_MHz": 27.0, "highest_NQR_line_MHz": 7.62}, "Ga": {"Vzz_1e21_V_per_m2": 4.68, "asymmetry": 0.03, "Vzz_axis": "towards a neighbouring F", "isotope": "69Ga", "quadrupole_coupling_size_MHz": 19.4, "highest_NQR_line_MHz": 9.68}, "F1": {"Vzz_1e21_V_per_m2": 12.3, "asymmetry": 0.2}, "F2": {"Vzz_1e21_V_per_m2": 4.74, "asymmetry": 0.6}, "F3": {"Vzz_1e21_V_per_m2": 9.45, "asymmetry": 0.33}}}, "ground_state": {"method": "r²SCAN+U", "program": "dft", "energy_above_hull_meV_per_atom": 7, "magnetic_order": "antiferromagnetic"}, "notes_on_the_results": {"notes": ["Among the atoms of Ga, Vzz lies along 2 different directions.", "By Löwdin's projections, Ga's p orbital along the axis of Vzz holds 0.37 electrons, and the two across it 0.37 each on average. These counts move charge from anions to cations, so they compare only between sites with like neighbours, and to about 0.03 electron. In our tests an imbalance of under 0.2 electron followed the gradient poorly.", "The remaining notes are on the crystal's structure and ground state.", "The crystal lies 7 meV per atom above another structure of this formula, one built by analogy with a form of CsAgGaF₆, in space group Pnma."]}, "run_times": {"this_property": ["r²SCAN+U single point with electric field gradients (18 atoms, 5×5×5 k-mesh, spin-polarised): 30 s on 16 vCPUs (Intel Xeon).", "r²SCAN+U single point (18 atoms, 5×5×5 k-mesh, spin-polarised): 31 s on 16 vCPUs (Intel Xeon).", "Together these used 16 vCPU-minutes."]}}